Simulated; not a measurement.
{"fragment": "SiF(CH3)2", "formula": "SiC2H6F", "face": "Ir(111)", "about": "Part of a network of reactions for the thermal atomic layer deposition of Ir on itself. The slab was cut from the crystal at rev-vdW-DF2's lattice (a = 3.859 Å), and is 11.1 Å thick, with its lowest 67% of atoms held. In rev-vdW-DF2's tests of this slab with Cl, CO and an adatom, a finer k-mesh than the energies' moved an energy of adsorption by up to 0.02 eV (1.0%), a wider cell (where the site was the same) by 0.05 eV (2.3%), and more held layers by 0.06 eV (2.9%), where the percentages are of those energies' mean size.", "method": "Plane-wave PAW DFT. rev-vdW-DF2 made the structures and vibrations, from starts that learned potentials proposed, and r²SCAN+rVV10, optB88-vdW and RPBE are single points on those structures. optB88-vdW is close kin to rev-vdW-DF2, so their agreement shows little, and RPBE has no dispersion, so it binds large fragments too weakly. A star marks what is adsorbed. Each fragment is alone in its cell on a clean face, where a film that grows is crowded and rough. Energies are electronic, with no zero-point energy unless they say so. The slab is Ir96, with its lowest 64 atoms held, in a cell of 1.03 nm² by 27.5 Å, with a dipole correction. Its k-mesh is 2×2 shifted for structures and 3×3 shifted for energies, which are extrapolated from a Gaussian smearing of 0.2 eV. Each energy had a search for lower electronic states. rev-vdW-DF2's also tested for a magnet, and the other methods have spin only where it found one. Free molecules and solids were relaxed in rev-vdW-DF2 too, in cells and meshes of their own, and each method has one cutoff for them and the slab. Atoms count as bonded within 1.22 times the sum of their covalent radii plus 0.1 Å, and hollows of different stacking aren't told apart. Wavenumbers are with the slab held still, so by the reduced mass the stretch of a bond to one of its atoms is too low, by up to about half where that atom is much the lighter.", "search": "The learned potential PET-MAD relaxed 112 starts, which were made by docking it at random sites. It then tried 64 changes to the lowest. Another learned potential relaxed 144 more starts. DFT relaxed 4 of the proposed structures.", "known_errors": ["Against 9 binding energies of H, O and small molecules on Ru, Rh and Ir, derived from measurements, the mean absolute error was 0.33 eV (29% of the mean size) in rev-vdW-DF2, 0.49 (43%) in r²SCAN+rVV10, 0.33 (29%) in optB88-vdW and 0.29 (25%) in RPBE. In rev-vdW-DF2, all of them were too strong. RPBE's error is mostly that of NH₃ and two alkanes, which it binds too weakly or not at all. In rev-vdW-DF2, 7 differences between them of over 0.2 eV (0.61 on average) were 25% off, and 100% had the right sign. So rev-vdW-DF2 missed our pass mark (0.2 eV and 25%, with differences under 50% off and 85% right in sign). Trends between faces are barely tested. No measured case had a halogen, a precursor or a large ligand, or was on Mo or a compound.", "A random 75 early fragments were searched again, about three times as hard and from another seed. In rev-vdW-DF2 that found a state over 0.1 eV lower (3% of a mean formation energy) in 6 of them, by at most 0.8 eV. The larger ones among them had had about 50 to 65 starts on PET-MAD, where later ones have 112."], "formation_energy_eV": {"reaction": "2 CH4(g) + SiH4(g) + HF(g) → SiF(CH3)2* + 3.5 H2(g)", "rev-vdW-DF2": -2.21, "r²SCAN+rVV10": -2.49, "optB88-vdW": -2.32, "RPBE": -1.04, "range": "1.45 eV, 72% of their mean size (0.28 eV without RPBE)", "signs": "agree"}, "in_rev-vdW-DF2": {"bonded": "Si to 1 Ir", "bonds_to_the_slab_Å": {"Si5–Ir(s)": [2.4]}, "own_bonds_Å": {"C1–Si5": 1.88, "Si5–C6": 1.88, "Si5–F10": 1.64}, "bader_charge_e": 0.44, "bader_charges_e": {"C1": -0.71, "Si5": 2.63, "C6": -0.71, "F10": -0.87}, "work_function_eV": {"clean": 5.75, "with_it": 5.5}, "d_band_centre_of_the_bonded_atoms_when_clean_eV": -2.13, "largest_move_of_a_slab_atom_Å": 0.12, "wavenumbers_cm-1": "26 43 46 152 158 176 191 200 213 255 329 628 659 713 739 748 793 828 1221 1228 1377 1382 1387 1395 2917 2918 2992 2993 3000 3003", "structure_Å": "C1 0.00 0.00 3.31; H2 0.16 0.03 4.40; H3 -0.02 1.03 2.93; H4 -0.99 -0.45 3.11; Si5 1.37 -1.01 2.52; C6 1.43 -2.72 3.30; H7 0.51 -3.28 3.08; H8 1.53 -2.61 4.39; H9 2.29 -3.30 2.92; F10 2.76 -0.28 2.97; Ir(s) 1.26 -1.04 0.12"}, "run_times": ["a search for a fragment's poses with the learned potential PET-MAD (106 atoms): 479 s on 16 vCPUs (AMD EPYC).", "relaxations with a learned potential, and not DFT (106 atoms): 16 s on one shared H100.", "rev-vdW-DF2 relaxation of a slab, 5 runs (96 to 106 atoms): 58 to 598 s each on 16 vCPUs (AMD EPYC, Intel Xeon).", "rev-vdW-DF2 single point on a slab, with a search for lower electronic states, 3 runs (96 to 106 atoms): 30 to 683 s each on 16 vCPUs (AMD EPYC).", "r²SCAN+rVV10 single point on a slab, with a search for lower electronic states, 2 runs (96 to 106 atoms): 206 to 306 s each on 16 vCPUs (AMD EPYC).", "optB88-vdW single point on a slab, with a search for lower electronic states, 2 runs (96 to 106 atoms): 52 to 121 s each on 16 vCPUs (AMD EPYC, Intel Xeon).", "RPBE single point on a slab, with a search for lower electronic states, 2 runs (96 to 106 atoms): 39 to 110 s each on 16 vCPUs (AMD EPYC, Intel Xeon).", "rev-vdW-DF2 force constants of an adsorbate by finite differences in the DFT code, 2 runs (106 atoms): 1,168 to 1,408 s each on 16 vCPUs (Intel Xeon)."]}